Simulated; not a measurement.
{"formula": "La2ScSn2", "space_group": "Immm", "property": "relaxed structure and formation energy", "method": {"name": "r²SCAN", "program": "dft", "known_error": "On alloys and other crystals with few anions or none in our tests, it missed measured formation enthalpies by 0.05 eV per atom and volumes by 1.5% on average. Its competing phases and elements may have used any of our builds. Put on one zero, their energies agreed within 0.13 meV per atom in nine of ten, but about one magnetic run in fifty ended in another state."}, "notes": ["A learned potential took the relaxation's first steps, and DFT finished it. No distortion of lower symmetry was looked for, except any that an order of spins or orbitals brings, so the crystal may be unstable against one.", "The values with spin–orbit coupling rest on a further run, with no atom moved and the spins started along c. All the others leave it out.", "The hull is built from a list of measured and predicted phases of these elements, in the same method. Most of those were relaxed by a learned potential and then loosely by DFT, which in a few left the potential's cell as it was.", "In our tests the cohesive energies of 22 transition metals missed by 0.4 eV per atom on average, and a compound carries its elements' errors in proportion.", "The states at the Fermi level are averaged over about 0.1 eV.", "The formation energy is relative to double hcp La, hcp Sc (ferromagnetic in r²SCAN, unlike the real metal; the moments lower that metal by about 40 meV per Sc atom) and grey Sn.", "r²SCAN puts grey tin, the reference for Sn, about 0.1 eV per atom too far below white tin, the metal (against the real difference in Mehl et al., arXiv:2010.07168). So a metal's formation energy can be about 0.1 eV too high for each Sn atom, as our fit to measured intermetallics also finds, with a wide scatter. That changes its energy above the hull only where elemental Sn is a competing phase.", "r²SCAN can give a metal moments that are too large, or that the real one lacks, and can choose the wrong order."], "caution": "Some of these results are doubtful; see the notes after them.", "values": {"formation_energy_eV_per_atom": -0.815, "energy_above_hull_meV_per_atom": 49, "cohesive_energy_eV_per_atom": 4.5, "band_gap_eV": 0.0, "states_at_fermi_level_per_eV_per_atom": 0.47, "unenhanced_sommerfeld_coefficient_mJ_per_K2_per_mol_of_atoms": 1.1, "density_g_per_cm3": 6.04, "volume_Å3_per_atom": 30.8, "magnetic_order": "antiferromagnetic", "kind_of_order_is_decided_in_this_method": true, "net_moment_μB_per_formula_unit": 0.0, "formation_energy_with_spin_orbit_eV_per_atom": -0.818, "band_gap_with_spin_orbit_eV": 0.0, "states_at_fermi_level_with_spin_orbit_per_eV_per_atom": 0.47, "dimensions_of_bonding": 3, "is_polar": false, "nearest_neighbours_Å": {"Sc–Sn": 2.95, "La–Sn": 3.42}, "neighbours": {"La": "6 Sn (4 at 3.42 and 2 at 3.47 Å), 4 Sc (2 at 3.75 and 2 at 3.92 Å) and 5 La (1 at 4.04 and 4 at 4.18 Å)", "Sc": "4 Sn at 2.95 Å and 8 La (4 at 3.75 and 4 at 3.92 Å)", "Sn": "2 Sc at 2.95 Å, 1 Sn at 3.05 Å and 6 La (4 at 3.42 and 2 at 3.47 Å)"}, "lowest_mixture_of_other_formulas": [{"formula": "La4Sn3", "space_group": "I-43d", "share_of_atoms": 0.6, "formation_energy_eV_per_atom": -0.931, "structure_is_by_analogy": true}, {"formula": "Sc5Sn3", "space_group": "P6_3/mcm", "share_of_atoms": 0.229, "formation_energy_eV_per_atom": -0.753, "structure_is_from": "the Materials Project"}, {"formula": "LaScSn", "space_group": "I4/mmm", "share_of_atoms": 0.171, "formation_energy_eV_per_atom": -0.778, "structure_is_by_analogy": true}], "energy_above_that_mixture_meV_per_atom": 49}, "structure": {"cell": {"a": 4.616, "b": 6.715, "c": 9.936}, "sites": [["La", "4i", 0, 0, 0.2969], ["Sc", "2b", 0, 0.5, 0.5], ["Sn", "4g", 0, 0.2727, 0]], "relaxed_in": "r²SCAN", "before_relaxation": {"source": "a calculated one from the Alexandria database", "space_group": "Immm", "cell": {"a": 4.647, "b": 6.693, "c": 9.83}, "sites": [["La", "4i", 0, 0, 0.2986], ["Sc", "2b", 0, 0.5, 0.5], ["Sn", "4g", 0, 0.2722, 0]]}}, "notes_on_the_results": {"notes": ["Another structure of this formula, one from Alexandria in space group P4/mbm, lies 5 meV per atom below the crystal, which counts as a tie, and has nearly the same volume.", "In its magnetic order, a distortion strains the crystal by up to 0.2%, which is averaged out in the structure that is given."]}, "run_times": {"relaxation_and_ground_state": ["The learned potential PET-MAD, first guess at the structure, which DFT may not use (5 atoms): 11 s on 4 vCPUs (AMD EPYC).", "r²SCAN single point, 10 runs: from 13 s (5 atoms, 288 k-points, light settings) to 45 s (5 atoms, 576 k-points, spin-polarised) on 4 vCPUs (Intel Xeon), summing to 4.8 min.", "r²SCAN single point, 8 runs (10 atoms, spin-polarised): from 7 s to 23 s (both of those: 192 k-points, light settings) on 16 vCPUs, summing to 2.1 min.", "r²SCAN relaxation, 2 runs (spin-polarised, 5 steps): 14 s (5 atoms, 256 k-points) and 22 s (10 atoms, 128 k-points) on 16 vCPUs (Intel Xeon).", "r²SCAN single point with band energies (10 atoms, 288 k-points, bands at 218 k-points, spin-polarised): 66 s on 16 vCPUs (Intel Xeon).", "r²SCAN single point with density of states (10 atoms, 100 k-points, 800-point k-mesh for the density of states, spin-polarised): 35 s on 16 vCPUs (Intel Xeon).", "r²SCAN+SOC single point with density of states (10 atoms, 100 k-points, 800-point k-mesh for the density of states): 5.5 min on 16 vCPUs (Intel Xeon).", "Together these used 3.0 vCPU-hours."]}}